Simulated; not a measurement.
{"formula": "Zn2AlO2N", "space_group": "Cmc2_1", "property": "point defect", "of": {"defect": "Si on Al's site"}, "method": {"name": "DD-RSH-CAM supercell at one k-point, with the atoms held where r²SCAN left them after a search in PBEsol, and corrected for its size", "program": "VASP 6.6.1, with our DFT code for the band gap and the permittivities, and pydefect 0.10.1 for the correction", "known_error": "Seventeen donors' levels were 0.19 eV from measured ones on average, but the six deeper than 0.1 eV were 0.4 off and the worst 1.7."}, "notes": ["Charges from +1 to −1 were calculated, in a supercell of 72 atoms whose images lie 9.5 Å apart. There, at one mean-value k-point, away from Γ, VASP relaxed eleven defect structures with PBEsol, and then, with r²SCAN, the best at each charge that the defect held. A relaxation stops, often at its first step in the second functional, once it is predicted to gain under 4 meV more in the first or 8 meV in the second, and that gain is counted. One that runs out of steps may have up to 50 meV left. The size correction (after Kumagai and Oba) uses a static permittivity of 8.0 to 10.1 by axis.", "Only the nearest neighbours are listed, so longer bonds may be left out.", "The remaining notes are on the crystal's structure and ground state.", "The gap of an oxide of Zn, Cd, In or tetravalent Sn in r²SCAN is often half the real one."], "caution": "Some of these results are doubtful; see the notes after them.", "structure": {"cell": {"a": 9.463, "b": 5.531, "c": 5.169}, "sites": [["Zn", "8b", 0.1594, 0.1751, 0], ["Al", "4a", 0, 0.3406, 0.4963], ["O", "8b", 0.1551, 0.1761, 0.6045], ["N", "4a", 0, 0.3548, 0.1405]], "relaxed_in": "r²SCAN", "starting_structure": "a calculated one from the Alexandria database"}, "values": {"host_band_gap_eV": 4.41, "stable_charges": [1, 0], "transition_levels": [{"charges": "+1/0", "above_valence_band_eV": 4.36, "below_conduction_band_eV": 0.05, "kind": "shallow donor"}]}, "ground_state": {"method": "r²SCAN", "program": "our DFT code", "energy_above_hull_meV_per_atom": 10, "magnetic_order": "none"}, "notes_on_the_results": {"notes": ["VASP then ran DD-RSH-CAM on two of the defect's structures and on the perfect cell, with the atoms held. Those are the states that were stable in r²SCAN or might become so, and the hybrid hasn't tested any other charge. The valence-band top is the perfect cell's highest level, moved by r²SCAN's step from its k-point to the true top, and the gap of 4.4 eV is DD-RSH-CAM's by our DFT code. DD-RSH-CAM's share of exact exchange falls from 100% at short range to 24% at long range, which is the inverse of the crystal's electronic permittivity, and is half way between at 0.3 Å.", "As the Fermi level rises through the gap, the defect's charge goes from +1 to 0. (+1/0) is shallow: no deeper state of its electron was found, and a hydrogen-like model with a calculated band mass of 0.28 free-electron masses binds it by roughly 0.049 eV. No negative state was found to be stable in the gap.", "Counting from the valence-band top, the study from r²SCAN's energies, in HSE06's gap of 3.3 eV, has (+1/0) shallow, about 0.049 eV from the conduction-band bottom by a hydrogen-like model.", "At a charge of +1, it has 2 O at 1.70 Å and 2 N at 1.72 Å, where Al had 2 O at 1.81 Å and 2 N at 1.84 Å.", "In DD-RSH-CAM some of the charge is in a band at a charge of 0, so that state is left out.", "At a charge of −1 the extra electrons spread widely from each of the search's usual starting structures that settled in PBEsol, whose conduction band lies too low. So four distorted starting structures were relaxed again at a k-point where that band lies 1.16 eV higher. The lowest structure that kept those electrons localised was relaxed in r²SCAN at the usual k-point, and kept them there too.", "These further numbers aren't settled. A state at a charge of 0 isn't counted, since some of the charge is in a band. If it is counted, then by DD-RSH-CAM's own states, at +1 and 0, (+1/0) lies 0.07 eV inside the conduction band. The energy of so spread an electron depends on the cell. At its one k-point, the perfect crystal's lowest empty level lies 0.87 eV above the conduction-band bottom, and the electron gains up to 0.46 eV by exchange with itself.", "A shallow level's depth isn't the hybrid's own, since the model takes its mass and permittivity from the study in r²SCAN. In our tests on nine oxides of Zn, Cd or main-group metals, DD-RSH-CAM's gap was always wider than the measured one, by 0.7 eV on average. So this gap may be too wide, and levels may lie nearer one edge or both than is given."]}, "run_times": {"this_property": ["Our DFT code, r²SCAN DFPT permittivity and Born charges with their ground state (12 atoms, 120 k-points, further k-points of its own for the field's response): 18 s on 16 vCPUs (AMD EPYC).", "Our DFT code, RPA@r²SCAN dielectric matrix at one q-point with its ground state (12 atoms, 4 k-points, 1,214 empty bands, 150 eV screening cutoff): 14 s on 16 vCPUs (AMD EPYC).", "Our DFT code, DD-RSH-CAM single point (12 atoms, 105 k-points): 27 s on 16 vCPUs (AMD EPYC).", "Our DFT code, DD-RSH-CAM's screened stand-in single point with band energies (12 atoms, 105 k-points, bands at 4 k-points): 1.7 min on 16 vCPUs (AMD EPYC).", "Our DFT code, r²SCAN single point (12 atoms, 72 k-points): 8 s on 4 vCPUs (AMD EPYC).", "Our DFT code, HSE06 single point with band energies (12 atoms, 105 k-points, bands at 4 k-points): 80 s on 16 vCPUs (AMD EPYC).", "Our DFT code, r²SCAN single point with band energies (12 atoms, 126 k-points, bands at 4 k-points): 25 s on 4 vCPUs (Intel Xeon Platinum 8259CL).", "Our DFT code, r²SCAN DFPT Γ-point phonons, permittivity and Born charges with their ground state (12 atoms, 120 k-points, further k-points of its own for the field's response): 38 s on 16 vCPUs (AMD EPYC).", "pydefect, finite-size charge corrections, 12 runs: 2 to 3 s each on 4 vCPUs, summing to 32 s.", "Its runs, timed or not, include those on the perfect crystal, and the semilocal search for the defect's structures."]}}